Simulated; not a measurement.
{"material": "amorphous Ba₀.₈La₀.₂O₁.₁ on 4H-SiC", "family": "amorphous insulators on GaN and silicon carbide", "design": {"channel": "4H-SiC", "host": "Ba", "guest": "La", "share": 0.2, "nitrogen": 0}, "what": "one periodic stack of amorphous Ba₀.₈La₀.₂O₁.₁ and 4H-SiC(0001), with two interfaces", "formula": "Ba32La8C120H24O56Si120", "method": "Quenched from the melt with the learned potential PET-MAD, and partly relaxed in r²SCAN with the channel's inner planes held. The barriers use this stack's line-up, HSE06 edges for the channel, and dielectric-dependent PBE0 edges for the vibrating glass. The channel is two mirrored halves, whose backs are capped with hydrogen and face each other across a gap.", "check_against_measurements": {"summary": "Barriers for holes were compared with 18 photoemission values from three groups, mostly of simple oxides on GaN. A change of insulator within one group's values was 0.63 eV off, against 1.03 eV for predicting no change, but among the metal oxides alone it was hardly better than predicting no change. Barriers for electrons failed the same check (1.6 eV off, no better than no change), and oxynitrides, the interface's own dipole and the other properties are unchecked.", "properties": {"barrier for holes": {"bar": "missed, with an error in a change of 0.63 eV, where 0.5 was allowed and predicting no change gives 1.03", "least_change_taken_as_resolved": "0.65 eV"}}, "failed": {"barrier for electrons": "an error in a change of 1.63 eV, against a bar of 0.50 and 1.60 for predicting no change"}}, "known_limit": "Against 12 measured cases on GaN and SiC, ten of this method's conduction edges were within about 0.8 eV, as often high as low. MgO's was about 3 eV too low, and that of an oxide of Al and Ti 1.5 eV too high. So a change in the barrier for electrons between insulators was no better than predicting none.", "caveats": ["By our own rule, a cell is partly crystallised if its cations' strongest Bragg peak is over half a perfect crystal's. Glassy ones have 0.15 to 0.4 of it, and some lie between.", "The hybrid's gaps of these glasses can miss those of real films by about 2 eV either way. Silica's is 9.9 eV against a measured 8.9 (Afanas'ev and Stesmans, 2000), and MgO's barriers on GaN are 2.3 eV for holes and 0.1 for electrons, against a measured 1.2 and 2.8 (Supardan and colleagues, 2019)."], "quench_ps": 13.8, "partly_crystallised": false, "strongest_bragg_peak_of_the_cations": 0.451, "barriers_ev": {"electrons": -0.541, "holes": 1.607}, "r2scan_gap_at_one_k_point_ev": 0.824, "largest_force_left_ev_angstrom": 0.154, "structure_from_learned_potential": {"lattice_angstrom": [[9.228, 5.328, 0.0], [-9.228, 5.328, 0.0], [0.0, 0.0, 53.004]], "sites_fractional": [["Si", 0.9979, 0.5054, 0.5177], ["Si", 0.1691, 0.836, 0.5177], ["Si", 0.0014, 0.0036, 0.5196], ["Si", 0.1659, 0.3389, 0.5185], ["Si", 0.3332, 0.6706, 0.5198], ["Si", 0.3387, 0.1635, 0.5182], ["Si", 0.4965, 0.4973, 0.5186], ["Si", 0.6679, 0.8358, 0.5181], ["Si", 0.5041, 0.0024, 0.518], ["Si", 0.6654, 0.3338, 0.5058], ["Si", 0.8226, 0.6617, 0.5177], ["Si", 0.8377, 0.1788, 0.5181], ["C", 0.1671, 0.6689, 0.5059], ["C", 0.3361, 0.9997, 0.5051], ["C", 0.1701, 0.169, 0.507], ["C", 0.3337, 0.5034, 0.5064], ["C", 0.5007, 0.835, 0.5061], ["C", 0.4977, 0.3334, 0.5045], ["C", 0.6618, 0.6658, 0.5055], ["C", 0.8359, 0.0065, 0.5066], ["C", 0.6677, 0.1672, 0.5042], ["C", 0.832, 0.5025, 0.5039], ["C", 0.9964, 0.8321, 0.5069], ["C", 0.0014, 0.3399, 0.5052], ["Si", 0.1676, 0.667, 0.4702], ["Si", 0.3332, 0.9991, 0.4698], ["Si", 0.1667, 0.1665, 0.4706], ["Si", 0.3334, 0.5015, 0.4705], ["Si", 0.4992, 0.8328, 0.4703], ["Si", 0.4976, 0.3334, 0.4685], ["Si", 0.6654, 0.667, 0.47], ["Si", 0.8345, 0.0014, 0.4705], ["Si", 0.6668, 0.1648, 0.4684], ["Si", 0.8349, 0.5022, 0.4683], ["Si", 0.9991, 0.8336, 0.4705], ["Si", 0.001, 0.3345, 0.4699], ["C", 0.1667, 0.5, 0.4577], ["C", 0.3333, 0.8333, 0.4577], ["C", 0.1667, 1.0, 0.4577], ["C", 0.3333, 0.3333, 0.4577], ["C", 0.5, 0.6667, 0.4577], ["C", 0.5, 0.1667, 0.4577], ["C", 0.6667, 0.5, 0.4577], ["C", 0.8333, 0.8333, 0.4577], ["C", 0.6667, 1.0, 0.4577], ["C", 0.8333, 0.3333, 0.4577], ["C", 0.0, 0.6667, 0.4577], ["C", 0.0, 0.1667, 0.4577], ["Si", 0.1667, 0.5, 0.422], ["Si", 0.3333, 0.8333, 0.422], ["Si", 0.1667, 1.0, 0.422], ["Si", 0.3333, 0.3333, 0.422], ["Si", 0.5, 0.6667, 0.422], ["Si", 0.5, 0.1667, 0.422], ["Si", 0.6667, 0.5, 0.422], ["Si", 0.8333, 0.8333, 0.422], ["Si", 0.6667, 1.0, 0.422], ["Si", 0.8333, 0.3333, 0.422], ["Si", 0.0, 0.6667, 0.422], ["Si", 0.0, 0.1667, 0.422], ["C", 0.1667, 0.6667, 0.4101], ["C", 0.3333, 0.0, 0.4101], ["C", 0.1667, 0.1667, 0.4101], ["C", 0.3333, 0.5, 0.4101], ["C", 0.5, 0.8333, 0.4101], ["C", 0.5, 0.3333, 0.4101], ["C", 0.6667, 0.6667, 0.4101], ["C", 0.8333, 0.0, 0.4101], ["C", 0.6667, 0.1667, 0.4101], ["C", 0.8333, 0.5, 0.4101], ["C", 0.0, 0.8333, 0.4101], ["C", 0.0, 0.3333, 0.4101], ["Si", 0.1667, 0.6667, 0.3745], ["Si", 0.3333, 0.0, 0.3745], ["Si", 0.1667, 0.1667, 0.3745], ["Si", 0.3333, 0.5, 0.3745], ["Si", 0.5, 0.8333, 0.3745], ["Si", 0.5, 0.3333, 0.3745], ["Si", 0.6667, 0.6667, 0.3745], ["Si", 0.8333, 0.0, 0.3745], ["Si", 0.6667, 0.1667, 0.3745], ["Si", 0.8333, 0.5, 0.3745], ["Si", 0.0, 0.8333, 0.3745], ["Si", 0.0, 0.3333, 0.3745], ["C", 1.0, 0.5, 0.3627], ["C", 0.1667, 0.8333, 0.3627], ["C", 0.0, 0.0, 0.3627], ["C", 0.1667, 0.3333, 0.3627], ["C", 0.3333, 0.6667, 0.3627], ["C", 0.3333, 0.1667, 0.3627], ["C", 0.5, 0.5, 0.3627], ["C", 0.6667, 0.8333, 0.3627], ["C", 0.5, 1.0, 0.3627], ["C", 0.6667, 0.3333, 0.3627], ["C", 0.8333, 0.6667, 0.3627], ["C", 0.8333, 0.1667, 0.3627], ["Si", 1.0, 0.5, 0.327], ["Si", 0.1667, 0.8333, 0.327], ["Si", 0.0, 0.0, 0.327], ["Si", 0.1667, 0.3333, 0.327], ["Si", 0.3333, 0.6667, 0.327], ["Si", 0.3333, 0.1667, 0.327], ["Si", 0.5, 0.5, 0.327], ["Si", 0.6667, 0.8333, 0.327], ["Si", 0.5, 1.0, 0.327], ["Si", 0.6667, 0.3333, 0.327], ["Si", 0.8333, 0.6667, 0.327], ["Si", 0.8333, 0.1667, 0.327], ["C", 0.1667, 0.6667, 0.3151], ["C", 0.3333, 0.0, 0.3151], ["C", 0.1667, 0.1667, 0.3151], ["C", 0.3333, 0.5, 0.3151], ["C", 0.5, 0.8333, 0.3151], ["C", 0.5, 0.3333, 0.3151], ["C", 0.6667, 0.6667, 0.3151], ["C", 0.8333, 0.0, 0.3151], ["C", 0.6667, 0.1667, 0.3151], ["C", 0.8333, 0.5, 0.3151], ["C", 0.0, 0.8333, 0.3151], ["C", 0.0, 0.3333, 0.3151], ["H", 0.1667, 0.6667, 0.2949], ["H", 0.3333, 0.0, 0.2949], ["H", 0.1667, 0.1667, 0.2949], ["H", 0.3333, 0.5, 0.2949], ["H", 0.5, 0.8333, 0.2949], ["H", 0.5, 0.3333, 0.2949], ["H", 0.6667, 0.6667, 0.2949], ["H", 0.8333, 0.0, 0.2949], ["H", 0.6667, 0.1667, 0.2949], ["H", 0.8333, 0.5, 0.2949], ["H", 0.0, 0.8333, 0.2949], ["H", 0.0, 0.3333, 0.2949], ["Si", 0.0024, 0.5035, 0.998], ["Si", 0.1674, 0.8352, 0.9993], ["Si", 0.0008, 0.0005, 0.0083], ["Si", 0.1633, 0.3316, 0.9984], ["Si", 0.3367, 0.6699, 0.9983], ["Si", 0.3321, 0.1641, 0.9989], ["Si", 0.5, 0.5013, 0.9969], ["Si", 0.6676, 0.8344, 0.9981], ["Si", 0.4971, 0.0012, 0.998], ["Si", 0.6642, 0.3349, 0.01], ["Si", 0.8278, 0.6671, 0.9987], ["Si", 0.8348, 0.1754, 0.9995], ["C", 0.1671, 0.6682, 0.0111], ["C", 0.3331, 0.0006, 0.0119], ["C", 0.1685, 0.168, 0.0122], ["C", 0.3326, 0.4989, 0.0105], ["C", 0.5029, 0.8376, 0.0109], ["C", 0.4961, 0.3336, 0.0119], ["C", 0.6642, 0.6672, 0.0112], ["C", 0.8342, 0.0046, 0.0115], ["C", 0.6648, 0.1665, 0.0123], ["C", 0.8341, 0.5028, 0.0116], ["C", 0.9973, 0.8308, 0.0121], ["C", 0.0006, 0.3375, 0.0116], ["Si", 0.1676, 0.6666, 0.0467], ["Si", 0.3335, 0.9994, 0.0471], ["Si", 0.1679, 0.1679, 0.0482], ["Si", 0.3334, 0.5007, 0.0464], ["Si", 0.4997, 0.8333, 0.0466], ["Si", 0.498, 0.3336, 0.0481], ["Si", 0.6651, 0.6666, 0.0467], ["Si", 0.8325, 0.0007, 0.048], ["Si", 0.6661, 0.1651, 0.0483], ["Si", 0.835, 0.5017, 0.048], ["Si", 0.9995, 0.832, 0.0482], ["Si", 0.0011, 0.3352, 0.047], ["C", 0.1667, 0.5, 0.0593], ["C", 0.3333, 0.8333, 0.0593], ["C", 0.1667, 1.0, 0.0593], ["C", 0.3333, 0.3333, 0.0593], ["C", 0.5, 0.6667, 0.0593], ["C", 0.5, 0.1667, 0.0593], ["C", 0.6667, 0.5, 0.0593], ["C", 0.8333, 0.8333, 0.0593], ["C", 0.6667, 1.0, 0.0593], ["C", 0.8333, 0.3333, 0.0593], ["C", 0.0, 0.6667, 0.0593], ["C", 0.0, 0.1667, 0.0593], ["Si", 0.1667, 0.5, 0.095], ["Si", 0.3333, 0.8333, 0.095], ["Si", 0.1667, 1.0, 0.095], ["Si", 0.3333, 0.3333, 0.095], ["Si", 0.5, 0.6667, 0.095], ["Si", 0.5, 0.1667, 0.095], ["Si", 0.6667, 0.5, 0.095], ["Si", 0.8333, 0.8333, 0.095], ["Si", 0.6667, 1.0, 0.095], ["Si", 0.8333, 0.3333, 0.095], ["Si", 0.0, 0.6667, 0.095], ["Si", 0.0, 0.1667, 0.095], ["C", 0.1667, 0.6667, 0.1069], ["C", 0.3333, 0.0, 0.1069], ["C", 0.1667, 0.1667, 0.1069], ["C", 0.3333, 0.5, 0.1069], ["C", 0.5, 0.8333, 0.1069], ["C", 0.5, 0.3333, 0.1069], ["C", 0.6667, 0.6667, 0.1069], ["C", 0.8333, 0.0, 0.1069], ["C", 0.6667, 0.1667, 0.1069], ["C", 0.8333, 0.5, 0.1069], ["C", 0.0, 0.8333, 0.1069], ["C", 0.0, 0.3333, 0.1069], ["Si", 0.1667, 0.6667, 0.1425], ["Si", 0.3333, 0.0, 0.1425], ["Si", 0.1667, 0.1667, 0.1425], ["Si", 0.3333, 0.5, 0.1425], ["Si", 0.5, 0.8333, 0.1425], ["Si", 0.5, 0.3333, 0.1425], ["Si", 0.6667, 0.6667, 0.1425], ["Si", 0.8333, 0.0, 0.1425], ["Si", 0.6667, 0.1667, 0.1425], ["Si", 0.8333, 0.5, 0.1425], ["Si", 0.0, 0.8333, 0.1425], ["Si", 0.0, 0.3333, 0.1425], ["C", 1.0, 0.5, 0.1543], ["C", 0.1667, 0.8333, 0.1543], ["C", 0.0, 0.0, 0.1543], ["C", 0.1667, 0.3333, 0.1543], ["C", 0.3333, 0.6667, 0.1543], ["C", 0.3333, 0.1667, 0.1543], ["C", 0.5, 0.5, 0.1543], ["C", 0.6667, 0.8333, 0.1543], ["C", 0.5, 1.0, 0.1543], ["C", 0.6667, 0.3333, 0.1543], ["C", 0.8333, 0.6667, 0.1543], ["C", 0.8333, 0.1667, 0.1543], ["Si", 1.0, 0.5, 0.19], ["Si", 0.1667, 0.8333, 0.19], ["Si", 0.0, 0.0, 0.19], ["Si", 0.1667, 0.3333, 0.19], ["Si", 0.3333, 0.6667, 0.19], ["Si", 0.3333, 0.1667, 0.19], ["Si", 0.5, 0.5, 0.19], ["Si", 0.6667, 0.8333, 0.19], ["Si", 0.5, 1.0, 0.19], ["Si", 0.6667, 0.3333, 0.19], ["Si", 0.8333, 0.6667, 0.19], ["Si", 0.8333, 0.1667, 0.19], ["C", 0.1667, 0.6667, 0.2019], ["C", 0.3333, 0.0, 0.2019], ["C", 0.1667, 0.1667, 0.2019], ["C", 0.3333, 0.5, 0.2019], ["C", 0.5, 0.8333, 0.2019], ["C", 0.5, 0.3333, 0.2019], ["C", 0.6667, 0.6667, 0.2019], ["C", 0.8333, 0.0, 0.2019], ["C", 0.6667, 0.1667, 0.2019], ["C", 0.8333, 0.5, 0.2019], ["C", 0.0, 0.8333, 0.2019], ["C", 0.0, 0.3333, 0.2019], ["H", 0.1667, 0.6667, 0.2221], ["H", 0.3333, 0.0, 0.2221], ["H", 0.1667, 0.1667, 0.2221], ["H", 0.3333, 0.5, 0.2221], ["H", 0.5, 0.8333, 0.2221], ["H", 0.5, 0.3333, 0.2221], ["H", 0.6667, 0.6667, 0.2221], ["H", 0.8333, 0.0, 0.2221], ["H", 0.6667, 0.1667, 0.2221], ["H", 0.8333, 0.5, 0.2221], ["H", 0.0, 0.8333, 0.2221], ["H", 0.0, 0.3333, 0.2221], ["Ba", 0.1313, 0.7917, 0.6968], ["O", 0.1575, 0.8435, 0.9695], ["Ba", 0.7047, 0.317, 0.9516], ["O", 0.4794, 0.6406, 0.7762], ["O", 0.7975, 0.6335, 0.548], ["O", 0.0624, 0.8859, 0.7894], ["Ba", 0.8302, 0.5905, 0.8632], ["O", 0.2208, 0.7605, 0.9179], ["O", 0.3862, 0.9697, 0.7927], ["O", 0.3925, 0.2859, 0.7895], ["O", 0.486, 0.9442, 0.8704], ["O", 0.3322, 0.6791, 0.5506], ["O", 0.41, 0.6207, 0.9035], ["O", 0.6251, 0.3428, 0.8522], ["O", 0.0734, 0.2884, 0.7166], ["Ba", 0.6821, 0.3456, 0.5646], ["La", 0.957, 0.977, 0.8158], ["O", 0.3905, 0.6758, 0.8376], ["O", 0.1411, 0.1489, 0.837], ["O", 0.8312, 0.2063, 0.548], ["Ba", 0.597, 0.5021, 0.7697], ["O", 0.3288, 0.1673, 0.969], ["O", 0.0868, 0.6656, 0.8516], ["O", 0.7283, 0.0702, 0.7394], ["O", 0.7948, 0.3751, 0.6088], ["Ba", 0.2816, 0.4391, 0.8108], ["O", 0.3825, 0.1208, 0.6074], ["Ba", 0.5387, 0.8537, 0.9324], ["O", 0.1946, 0.2202, 0.6593], ["O", 0.1791, 0.8482, 0.5484], ["Ba", 0.4101, 0.1588, 0.8322], ["O", 0.5668, 0.3153, 0.6755], ["La", 0.2752, 0.0578, 0.7692], ["O", 0.1283, 0.4785, 0.7777], ["O", 0.5085, 0.489, 0.9672], ["O", 0.3687, 0.164, 0.5481], ["Ba", 0.9171, 0.6035, 0.6346], ["Ba", 0.1918, 0.5004, 0.9373], ["Ba", 0.236, 0.221, 0.5773], ["O", 0.3421, 0.9323, 0.6687], ["O", 0.8399, 0.8379, 0.8516], ["La", 0.2805, 0.7165, 0.877], ["O", 0.0048, 0.0029, 0.5508], ["O", 0.0817, 0.5846, 0.6648], ["O", 0.6741, 0.8342, 0.5485], ["O", 0.9227, 0.8143, 0.6775], ["O", 0.6913, 0.8504, 0.9683], ["O", 0.8073, 0.0505, 0.9058], ["Ba", 0.9326, 0.049, 0.9474], ["O", 0.2954, 0.4887, 0.6113], ["O", 0.9718, 0.5174, 0.5472], ["Ba", 0.671, 0.5668, 0.6923], ["O", 0.1428, 0.3044, 0.9687], ["La", 0.3087, 0.0125, 0.9365], ["Ba", 0.7892, 0.0272, 0.579], ["O", 0.9184, 0.8803, 0.6085], ["Ba", 0.7554, 0.8763, 0.6449], ["Ba", 0.5049, 0.649, 0.5795], ["O", 0.5058, 0.2039, 0.9181], ["Ba", 0.8754, 0.0182, 0.7091], ["Ba", 0.3417, 0.7143, 0.6423], ["Ba", 0.0953, 0.4846, 0.5823], ["Ba", 0.0087, 0.0417, 0.8824], ["Ba", 0.5836, 0.9198, 0.7783], ["O", 0.797, 0.5191, 0.9123], ["Ba", 0.5289, 0.4702, 0.92], ["O", 0.7708, 0.0894, 0.673], ["O", 0.3459, 0.6771, 0.9682], ["Ba", 0.3123, 0.5583, 0.7402], ["O", 0.8212, 0.1799, 0.9697], ["O", 0.5005, 0.0197, 0.9678], ["La", 0.3657, 0.9295, 0.5804], ["O", 0.2985, 0.028, 0.7271], ["O", 0.157, 0.3459, 0.5488], ["O", 0.5293, 0.0218, 0.5482], ["Ba", 0.0282, 0.3229, 0.6661], ["Ba", 0.4234, 0.3902, 0.6367], ["Ba", 0.6725, 0.1996, 0.885], ["La", 0.988, 0.7005, 0.9352], ["Ba", 0.6013, 0.1587, 0.6352], ["Ba", 0.1706, 0.7151, 0.8067], ["Ba", 0.9223, 0.326, 0.7485], ["O", 0.7371, 0.9817, 0.8168], ["O", 0.4905, 0.4701, 0.5487], ["O", 0.5395, 0.9108, 0.6083], ["La", 0.9788, 0.7908, 0.5734], ["O", 0.0711, 0.9446, 0.9209], ["O", 0.4811, 0.4704, 0.7279], ["Ba", 0.1664, 0.9877, 0.6391], ["O", 0.8331, 0.6636, 0.9688], ["O", 0.1359, 0.7534, 0.6039], ["Ba", 0.5469, 0.0901, 0.6999], ["O", 0.5511, 0.6381, 0.6591], ["Ba", 0.3033, 0.2416, 0.7031], ["O", 0.9915, 0.5059, 0.9675], ["La", 0.6115, 0.8436, 0.8501]]}, "structure_after_r2scan": {"lattice_angstrom": [[9.228, 5.328, 0.0], [-9.228, 5.328, 0.0], [0.0, 0.0, 53.004]], "sites_fractional": [["Si", 0.9994, 0.5055, 0.5177], ["Si", 0.1711, 0.8358, 0.5172], ["Si", 0.9999, 0.9979, 0.5192], ["Si", 0.1674, 0.335, 0.5185], ["Si", 0.3329, 0.6678, 0.5193], ["Si", 0.3395, 0.164, 0.5173], ["Si", 0.4985, 0.4955, 0.5176], ["Si", 0.6647, 0.8316, 0.5178], ["Si", 0.5028, 0.0006, 0.5175], ["Si", 0.6661, 0.3335, 0.5065], ["Si", 0.8222, 0.66, 0.5171], ["Si", 0.8381, 0.1764, 0.5182], ["C", 0.1678, 0.668, 0.5057], ["C", 0.3362, 0.9992, 0.5047], ["C", 0.1686, 0.1656, 0.5068], ["C", 0.3338, 0.501, 0.5062], ["C", 0.4996, 0.8333, 0.5058], ["C", 0.4987, 0.3322, 0.5036], ["C", 0.6625, 0.6651, 0.5049], ["C", 0.8345, 0.0033, 0.507], ["C", 0.6682, 0.1668, 0.5045], ["C", 0.833, 0.5011, 0.5039], ["C", 0.9973, 0.8297, 0.5066], ["C", 0.0026, 0.3385, 0.5057], ["Si", 0.1677, 0.6666, 0.4701], ["Si", 0.3333, 0.9989, 0.4696], ["Si", 0.1664, 0.1658, 0.4706], ["Si", 0.3335, 0.501, 0.4704], ["Si", 0.4989, 0.8324, 0.4702], ["Si", 0.4982, 0.3331, 0.4682], ["Si", 0.6655, 0.6669, 0.4697], ["Si", 0.8343, 0.001, 0.4706], ["Si", 0.6668, 0.165, 0.4685], ["Si", 0.8347, 0.5016, 0.4683], ["Si", 0.9992, 0.833, 0.4704], ["Si", 0.0013, 0.3344, 0.4701], ["C", 0.1667, 0.5, 0.4577], ["C", 0.3333, 0.8333, 0.4577], ["C", 0.1667, 1.0, 0.4577], ["C", 0.3333, 0.3333, 0.4577], ["C", 0.5, 0.6667, 0.4577], ["C", 0.5, 0.1667, 0.4577], ["C", 0.6667, 0.5, 0.4577], ["C", 0.8333, 0.8333, 0.4577], ["C", 0.6667, 1.0, 0.4577], ["C", 0.8333, 0.3333, 0.4577], ["C", 0.0, 0.6667, 0.4577], ["C", 0.0, 0.1667, 0.4577], ["Si", 0.1667, 0.5, 0.422], ["Si", 0.3333, 0.8333, 0.422], ["Si", 0.1667, 1.0, 0.422], ["Si", 0.3333, 0.3333, 0.422], ["Si", 0.5, 0.6667, 0.422], ["Si", 0.5, 0.1667, 0.422], ["Si", 0.6667, 0.5, 0.422], ["Si", 0.8333, 0.8333, 0.422], ["Si", 0.6667, 1.0, 0.422], ["Si", 0.8333, 0.3333, 0.422], ["Si", 0.0, 0.6667, 0.422], ["Si", 0.0, 0.1667, 0.422], ["C", 0.1667, 0.6667, 0.4101], ["C", 0.3333, 0.0, 0.4101], ["C", 0.1667, 0.1667, 0.4101], ["C", 0.3333, 0.5, 0.4101], ["C", 0.5, 0.8333, 0.4101], ["C", 0.5, 0.3333, 0.4101], ["C", 0.6667, 0.6667, 0.4101], ["C", 0.8333, 0.0, 0.4101], ["C", 0.6667, 0.1667, 0.4101], ["C", 0.8333, 0.5, 0.4101], ["C", 0.0, 0.8333, 0.4101], ["C", 0.0, 0.3333, 0.4101], ["Si", 0.1667, 0.6667, 0.3745], ["Si", 0.3333, 0.0, 0.3745], ["Si", 0.1667, 0.1667, 0.3745], ["Si", 0.3333, 0.5, 0.3745], ["Si", 0.5, 0.8333, 0.3745], ["Si", 0.5, 0.3333, 0.3745], ["Si", 0.6667, 0.6667, 0.3745], ["Si", 0.8333, 0.0, 0.3745], ["Si", 0.6667, 0.1667, 0.3745], ["Si", 0.8333, 0.5, 0.3745], ["Si", 0.0, 0.8333, 0.3745], ["Si", 0.0, 0.3333, 0.3745], ["C", 1.0, 0.5, 0.3627], ["C", 0.1667, 0.8333, 0.3627], ["C", 0.0, 0.0, 0.3627], ["C", 0.1667, 0.3333, 0.3627], ["C", 0.3333, 0.6667, 0.3627], ["C", 0.3333, 0.1667, 0.3627], ["C", 0.5, 0.5, 0.3627], ["C", 0.6667, 0.8333, 0.3627], ["C", 0.5, 1.0, 0.3627], ["C", 0.6667, 0.3333, 0.3627], ["C", 0.8333, 0.6667, 0.3627], ["C", 0.8333, 0.1667, 0.3627], ["Si", 1.0, 0.5, 0.327], ["Si", 0.1667, 0.8333, 0.327], ["Si", 0.0, 0.0, 0.327], ["Si", 0.1667, 0.3333, 0.327], ["Si", 0.3333, 0.6667, 0.327], ["Si", 0.3333, 0.1667, 0.327], ["Si", 0.5, 0.5, 0.327], ["Si", 0.6667, 0.8333, 0.327], ["Si", 0.5, 1.0, 0.327], ["Si", 0.6667, 0.3333, 0.327], ["Si", 0.8333, 0.6667, 0.327], ["Si", 0.8333, 0.1667, 0.327], ["C", 0.1667, 0.6667, 0.3151], ["C", 0.3333, 0.0, 0.3151], ["C", 0.1667, 0.1667, 0.3151], ["C", 0.3333, 0.5, 0.3151], ["C", 0.5, 0.8333, 0.3151], ["C", 0.5, 0.3333, 0.3151], ["C", 0.6667, 0.6667, 0.3151], ["C", 0.8333, 0.0, 0.3151], ["C", 0.6667, 0.1667, 0.3151], ["C", 0.8333, 0.5, 0.3151], ["C", 0.0, 0.8333, 0.3151], ["C", 0.0, 0.3333, 0.3151], ["H", 0.1667, 0.6667, 0.2949], ["H", 0.3333, 0.0, 0.2949], ["H", 0.1667, 0.1667, 0.2949], ["H", 0.3333, 0.5, 0.2949], ["H", 0.5, 0.8333, 0.2949], ["H", 0.5, 0.3333, 0.2949], ["H", 0.6667, 0.6667, 0.2949], ["H", 0.8333, 0.0, 0.2949], ["H", 0.6667, 0.1667, 0.2949], ["H", 0.8333, 0.5, 0.2949], ["H", 0.0, 0.8333, 0.2949], ["H", 0.0, 0.3333, 0.2949], ["Si", 0.0004, 0.5009, 0.9983], ["Si", 0.1664, 0.8333, 0.9994], ["Si", 0.0004, 0.9993, 0.0079], ["Si", 0.1637, 0.3299, 0.9986], ["Si", 0.3312, 0.6634, 0.9984], ["Si", 0.3328, 0.1634, 0.9985], ["Si", 0.4998, 0.5013, 0.9974], ["Si", 0.6679, 0.8326, 0.9986], ["Si", 0.4956, 0.9973, 0.9981], ["Si", 0.6641, 0.3339, 0.0089], ["Si", 0.8274, 0.6662, 0.9986], ["Si", 0.8356, 0.1725, 0.9995], ["C", 0.1653, 0.6663, 0.0112], ["C", 0.3325, 0.9991, 0.0116], ["C", 0.1686, 0.1664, 0.0121], ["C", 0.3319, 0.4969, 0.0108], ["C", 0.5001, 0.8333, 0.0106], ["C", 0.4963, 0.3328, 0.0117], ["C", 0.6645, 0.6661, 0.0114], ["C", 0.8334, 0.0028, 0.0118], ["C", 0.6643, 0.165, 0.0118], ["C", 0.8334, 0.5017, 0.0116], ["C", 0.9971, 0.83, 0.012], ["C", 0.0006, 0.3357, 0.0116], ["Si", 0.1673, 0.6662, 0.0467], ["Si", 0.3333, 0.9991, 0.0469], ["Si", 0.1677, 0.1672, 0.048], ["Si", 0.3332, 0.5002, 0.0464], ["Si", 0.499, 0.8323, 0.0464], ["Si", 0.4983, 0.3332, 0.0479], ["Si", 0.6652, 0.6663, 0.0468], ["Si", 0.8329, 0.0004, 0.048], ["Si", 0.666, 0.1654, 0.048], ["Si", 0.8343, 0.5012, 0.0479], ["Si", 0.9993, 0.8321, 0.048], ["Si", 0.0011, 0.3348, 0.0469], ["C", 0.1667, 0.5, 0.0593], ["C", 0.3333, 0.8333, 0.0593], ["C", 0.1667, 1.0, 0.0593], ["C", 0.3333, 0.3333, 0.0593], ["C", 0.5, 0.6667, 0.0593], ["C", 0.5, 0.1667, 0.0593], ["C", 0.6667, 0.5, 0.0593], ["C", 0.8333, 0.8333, 0.0593], ["C", 0.6667, 1.0, 0.0593], ["C", 0.8333, 0.3333, 0.0593], ["C", 0.0, 0.6667, 0.0593], ["C", 0.0, 0.1667, 0.0593], ["Si", 0.1667, 0.5, 0.095], ["Si", 0.3333, 0.8333, 0.095], ["Si", 0.1667, 1.0, 0.095], ["Si", 0.3333, 0.3333, 0.095], ["Si", 0.5, 0.6667, 0.095], ["Si", 0.5, 0.1667, 0.095], ["Si", 0.6667, 0.5, 0.095], ["Si", 0.8333, 0.8333, 0.095], ["Si", 0.6667, 1.0, 0.095], ["Si", 0.8333, 0.3333, 0.095], ["Si", 0.0, 0.6667, 0.095], ["Si", 0.0, 0.1667, 0.095], ["C", 0.1667, 0.6667, 0.1069], ["C", 0.3333, 0.0, 0.1069], ["C", 0.1667, 0.1667, 0.1069], ["C", 0.3333, 0.5, 0.1069], ["C", 0.5, 0.8333, 0.1069], ["C", 0.5, 0.3333, 0.1069], ["C", 0.6667, 0.6667, 0.1069], ["C", 0.8333, 0.0, 0.1069], ["C", 0.6667, 0.1667, 0.1069], ["C", 0.8333, 0.5, 0.1069], ["C", 0.0, 0.8333, 0.1069], ["C", 0.0, 0.3333, 0.1069], ["Si", 0.1667, 0.6667, 0.1425], ["Si", 0.3333, 0.0, 0.1425], ["Si", 0.1667, 0.1667, 0.1425], ["Si", 0.3333, 0.5, 0.1425], ["Si", 0.5, 0.8333, 0.1425], ["Si", 0.5, 0.3333, 0.1425], ["Si", 0.6667, 0.6667, 0.1425], ["Si", 0.8333, 0.0, 0.1425], ["Si", 0.6667, 0.1667, 0.1425], ["Si", 0.8333, 0.5, 0.1425], ["Si", 0.0, 0.8333, 0.1425], ["Si", 0.0, 0.3333, 0.1425], ["C", 1.0, 0.5, 0.1543], ["C", 0.1667, 0.8333, 0.1543], ["C", 0.0, 0.0, 0.1543], ["C", 0.1667, 0.3333, 0.1543], ["C", 0.3333, 0.6667, 0.1543], ["C", 0.3333, 0.1667, 0.1543], ["C", 0.5, 0.5, 0.1543], ["C", 0.6667, 0.8333, 0.1543], ["C", 0.5, 1.0, 0.1543], ["C", 0.6667, 0.3333, 0.1543], ["C", 0.8333, 0.6667, 0.1543], ["C", 0.8333, 0.1667, 0.1543], ["Si", 1.0, 0.5, 0.19], ["Si", 0.1667, 0.8333, 0.19], ["Si", 0.0, 0.0, 0.19], ["Si", 0.1667, 0.3333, 0.19], ["Si", 0.3333, 0.6667, 0.19], ["Si", 0.3333, 0.1667, 0.19], ["Si", 0.5, 0.5, 0.19], ["Si", 0.6667, 0.8333, 0.19], ["Si", 0.5, 1.0, 0.19], ["Si", 0.6667, 0.3333, 0.19], ["Si", 0.8333, 0.6667, 0.19], ["Si", 0.8333, 0.1667, 0.19], ["C", 0.1667, 0.6667, 0.2019], ["C", 0.3333, 0.0, 0.2019], ["C", 0.1667, 0.1667, 0.2019], ["C", 0.3333, 0.5, 0.2019], ["C", 0.5, 0.8333, 0.2019], ["C", 0.5, 0.3333, 0.2019], ["C", 0.6667, 0.6667, 0.2019], ["C", 0.8333, 0.0, 0.2019], ["C", 0.6667, 0.1667, 0.2019], ["C", 0.8333, 0.5, 0.2019], ["C", 0.0, 0.8333, 0.2019], ["C", 0.0, 0.3333, 0.2019], ["H", 0.1667, 0.6667, 0.2221], ["H", 0.3333, 0.0, 0.2221], ["H", 0.1667, 0.1667, 0.2221], ["H", 0.3333, 0.5, 0.2221], ["H", 0.5, 0.8333, 0.2221], ["H", 0.5, 0.3333, 0.2221], ["H", 0.6667, 0.6667, 0.2221], ["H", 0.8333, 0.0, 0.2221], ["H", 0.6667, 0.1667, 0.2221], ["H", 0.8333, 0.5, 0.2221], ["H", 0.0, 0.8333, 0.2221], ["H", 0.0, 0.3333, 0.2221], ["Ba", 0.1398, 0.7463, 0.6967], ["O", 0.1567, 0.8394, 0.9693], ["Ba", 0.7031, 0.2997, 0.9512], ["O", 0.4875, 0.5746, 0.7765], ["O", 0.7947, 0.6306, 0.5474], ["O", 0.0696, 0.8263, 0.7877], ["Ba", 0.838, 0.5587, 0.8643], ["O", 0.2295, 0.7536, 0.9172], ["O", 0.3995, 0.9103, 0.7927], ["O", 0.407, 0.2292, 0.7879], ["O", 0.5083, 0.9201, 0.8655], ["O", 0.3312, 0.6741, 0.5503], ["O", 0.3877, 0.5796, 0.9053], ["O", 0.6539, 0.3076, 0.8489], ["O", 0.0843, 0.2462, 0.7182], ["Ba", 0.662, 0.3149, 0.5641], ["La", 0.9708, 0.9192, 0.8159], ["O", 0.3874, 0.6307, 0.8365], ["O", 0.1585, 0.1055, 0.8345], ["O", 0.833, 0.2011, 0.5484], ["Ba", 0.6097, 0.4452, 0.7692], ["O", 0.3356, 0.1681, 0.9683], ["O", 0.0999, 0.6424, 0.8528], ["O", 0.7294, 0.006, 0.7347], ["O", 0.7831, 0.3478, 0.6076], ["Ba", 0.294, 0.3801, 0.8111], ["O", 0.382, 0.0875, 0.6066], ["Ba", 0.511, 0.8118, 0.9369], ["O", 0.2008, 0.176, 0.6606], ["O", 0.186, 0.8504, 0.548], ["Ba", 0.4327, 0.1105, 0.8322], ["O", 0.5706, 0.271, 0.6744], ["La", 0.2872, 0.9979, 0.7696], ["O", 0.136, 0.4172, 0.7776], ["O", 0.5079, 0.4934, 0.9675], ["O", 0.3729, 0.1679, 0.5471], ["Ba", 0.9178, 0.569, 0.6346], ["Ba", 0.1592, 0.468, 0.9363], ["Ba", 0.2212, 0.1856, 0.5769], ["O", 0.3459, 0.8888, 0.6679], ["O", 0.8313, 0.8022, 0.8516], ["La", 0.2958, 0.6972, 0.8775], ["O", 0.9987, 0.9871, 0.5504], ["O", 0.0843, 0.5423, 0.6648], ["O", 0.6604, 0.8218, 0.5483], ["O", 0.9314, 0.7702, 0.6776], ["O", 0.692, 0.8478, 0.9687], ["O", 0.8775, 0.1096, 0.906], ["Ba", 0.9397, 0.0427, 0.9479], ["O", 0.2803, 0.4403, 0.6105], ["O", 0.9788, 0.523, 0.5475], ["Ba", 0.6729, 0.5279, 0.6899], ["O", 0.1457, 0.301, 0.9689], ["La", 0.3092, 0.0037, 0.9368], ["Ba", 0.7949, 0.0092, 0.5773], ["O", 0.9239, 0.8469, 0.6087], ["Ba", 0.7449, 0.838, 0.6414], ["Ba", 0.4936, 0.6218, 0.5785], ["O", 0.5061, 0.1849, 0.9165], ["Ba", 0.8972, 0.9746, 0.7054], ["Ba", 0.336, 0.6712, 0.6407], ["Ba", 0.0728, 0.4428, 0.5816], ["Ba", 0.0189, 0.028, 0.8809], ["Ba", 0.5856, 0.8536, 0.7732], ["O", 0.8034, 0.4994, 0.9129], ["Ba", 0.5209, 0.4484, 0.9225], ["O", 0.7832, 0.0507, 0.6705], ["O", 0.3273, 0.6571, 0.9681], ["Ba", 0.3144, 0.4899, 0.7403], ["O", 0.8253, 0.1745, 0.9694], ["O", 0.4982, 0.0095, 0.9675], ["La", 0.3669, 0.892, 0.5795], ["O", 0.3183, 0.9704, 0.7272], ["O", 0.1623, 0.3344, 0.549], ["O", 0.5262, 0.0188, 0.548], ["Ba", 0.0408, 0.2856, 0.6678], ["Ba", 0.4175, 0.3476, 0.6351], ["Ba", 0.6866, 0.1733, 0.886], ["La", 0.9891, 0.69, 0.936], ["Ba", 0.6018, 0.1267, 0.6344], ["Ba", 0.1821, 0.6572, 0.808], ["Ba", 0.9241, 0.253, 0.7517], ["O", 0.7618, 0.9346, 0.8084], ["O", 0.4962, 0.465, 0.5474], ["O", 0.5458, 0.8765, 0.6078], ["La", 0.9817, 0.7603, 0.5723], ["O", 0.0706, 0.9319, 0.9203], ["O", 0.4978, 0.4188, 0.7268], ["Ba", 0.1664, 0.9441, 0.6383], ["O", 0.8338, 0.6651, 0.9685], ["O", 0.1393, 0.7149, 0.6034], ["Ba", 0.5624, 0.0382, 0.6987], ["O", 0.5498, 0.5953, 0.6567], ["Ba", 0.3256, 0.1872, 0.7021], ["O", 0.9863, 0.5003, 0.9677], ["La", 0.614, 0.8122, 0.8424]]}, "definitions": "The barrier for holes is the channel's valence edge less the insulator's, and that for electrons is the insulator's conduction edge less the channel's. By our own rule, the glass's valence edge passes over one filled level for every 20 anions, which in oxides usually puts it 0.2 to 0.7 eV under the highest, and with nitrogen can put it further. Its conduction edge passes over up to as many empty levels that are spread over fewer than ten atoms.", "run_times": ["r²SCAN and HSE06 on the channel's crystal (8 atoms): 8 s on 16 vCPUs (Intel Xeon).", "melt, quench and vibrations of the glass with PET-MAD, 6 runs (84 atoms): 1,101 to 1,841 s each on 4 vCPUs (AMD EPYC).", "r²SCAN relaxation of the glass in the DFT code, 6 runs (84 atoms): 346 to 811 s each on 16 vCPUs (AMD EPYC, Intel Xeon).", "levels of the glass in the DFT code, once with HSE06 and twice with dielectric-dependent PBE0, 6 runs (84 atoms): 245 to 793 s each on 16 vCPUs (AMD EPYC, Intel Xeon).", "melt and quench of the insulator on the channel with PET-MAD, 10 runs (264 atoms): 775 to 1,111 s each on 16 vCPUs (AMD EPYC).", "r²SCAN relaxation of the stack in the DFT code, 10 runs (360 atoms): 279 to 1,041 s each on 16 vCPUs (Intel Xeon)."]}